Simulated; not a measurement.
{"formula": "SrCuAuSn2", "space_group": "I-4m2", "property": "Bader charges", "method": {"name": "r²SCAN, with Bader's analysis of the density", "program": "our DFT code", "known_error": "In our tests on over 100 crystals, our DFT code's and VASP's mean charges of an element differed by 0.01 e in the median, and by about 0.3 e at most, in perchlorates, where our DFT code's match a calculation with all the electrons."}, "notes": ["A Bader charge is not an oxidation state: in a salt it's usually smaller, and in an alloy it also counts how the atoms share the space.", "Our own script averages the atoms' charges, and gives any maximum of the density on a bond between two like atoms of a non-metal or metalloid to those atoms.", "Electrons between the atoms, as in an electride, count as an atom's unless the density has a maximum there.", "The values leave out spin–orbit coupling.", "The remaining notes are on the crystal's structure and ground state.", "r²SCAN puts grey tin, the reference for Sn, about 0.1 eV per atom too far below white tin, the metal (against the real difference in Mehl et al., arXiv:2010.07168). So a metal's formation energy can be about 0.1 eV too high for each Sn atom, as our fit to measured intermetallics also finds, with a wide scatter. That changes its energy above the hull only where elemental Sn is a competing phase."], "values": {"mean_charges_e": {"Sr": 1.42, "Cu": -0.2, "Au": -0.96, "Sn": -0.13}, "mean_basin_volumes_Å3": {"Sr": 20.4, "Cu": 18.4, "Au": 27.2, "Sn": 27.2}}, "structure": {"cell": {"a": 4.645, "c": 11.175}, "sites": [["Sr", "2a", 0, 0, 0], ["Cu", "2c", 0, 0.5, 0.25], ["Au", "2d", 0, 0.5, 0.75], ["Sn", "4e", 0, 0, 0.3716]], "relaxed_in": "r²SCAN", "starting_structure": "a calculated one from the Alexandria database"}, "ground_state": {"method": "r²SCAN", "program": "our DFT code", "energy_above_hull_meV_per_atom": 57, "magnetic_order": "none"}, "run_times": {"this_property": ["Our DFT code, r²SCAN single point with Bader charges (5 atoms, 864 k-points): 33 s on 4 vCPUs (AMD EPYC)."]}}